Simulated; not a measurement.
{"material": "amorphous H₃₇B₃₆Si₂₇ at 2.069 g/cm³", "nominal_atomic_percent": {"B": 36.0, "H": 37.0, "Si": 27.0}, "how_its_cells_were_made": "Learned potentials (NEPs) cooled 6 melts of about 136 atoms (starting temperature 2000 to 2300 K) at 4.4 to 20 K/ps, at the stated density. Of several coolings of each, the amorphous one of lowest energy was annealed by the learned potential PET-MAD. The amorphous ones were 6 from NEP89. VASP, in r²SCAN+rVV10 without spin, then relaxed each glass's atoms at 0 K. Springs hindered gas molecules from forming while it was hot. The density is an input. So fast a quench leaves far more dangling bonds than a real film has, and the composition may really crystallise or unmix.", "cells": 6, "density": {"method": "It's an input.", "g_per_cm3": 2.07}, "pressure": {"method": "The static pressure at that density, in r²SCAN+rVV10 by our DFT code.", "known_error": "It was within 1.5 GPa of VASP's in 19 films. It depends on the quench, and isn't a prediction of a deposited film's stress.", "gpa": 7.2}, "thermal_conductivity": {"method": "Calculated by the harmonic theory of Allen and Feldman, in r²SCAN+rVV10 without spin, by our plane-wave PAW DFT code. That relaxed each cell's atoms again at its volume, to 0.003 eV/Å, and found its force constants by perturbation theory, at 500 eV and the k-point (¼, ¼, ¼). They were interpolated to 4×4×4 wavevectors, with the long-ranged forces of the Born charges. Those forces are left out in cells 3, 4 and 5, and the levels there are smeared by 0.05 eV. A mode's diffusivity sums its couplings to the others by the heat flux, and we gave that sum's delta function a Gaussian's standard deviation of 1.6 to 1.7 meV, which is four spacings of the lower half of the modes. The modes have Bose–Einstein statistics, and the structure is frozen at every temperature. Anharmonicity, the long free paths of sound waves, any electrons' heat and a film's interfaces are left out.", "known_error": "It failed its check, and can read far too low. For 17 films of silicon nitride, silicon and carbon at room temperature, it gave a median 0.7 of the measured value, and 0.4 to 1.0 for eight in ten. It told them apart no better than one constant does. Hydrogenated silicon came out at a third of the measured value, and a bulk diamond-like carbon at under a tenth. Three carbon films read 0.8 to 1.5 at room temperature, and 0.4 to 0.9 at 100 K.", "numerical_tests": "In tests on ten networks' cells, more k-points moved the value at 300 K by 1% or less, and the Born charges' forces by up to 3%. Twice the atoms raised silicon's by 11%. VASP's force constants, with our own sum, agreed within about 1% in one cell.", "cautions": ["Some of these results are doubtful; see the notes after them."], "at_300_k_w_per_m_k": 0.536, "its_standard_error_over_the_cells": 0.01, "by_cell_at_300_k_w_per_m_k": {"1": 0.499, "2": 0.584, "3": 0.574, "4": 0.51, "5": 0.526, "6": 0.522}, "thermal_diffusivity_at_300_k_mm2_per_s": 0.258, "by_temperature_w_per_m_k": {"100 K": 0.315, "150 K": 0.405, "200 K": 0.463, "250 K": 0.505, "300 K": 0.536, "400 K": 0.577, "500 K": 0.602, "600 K": 0.618}, "notes_on_the_results": {"cautions": ["In cells 1, 2, 3, 4 and 6, halving or doubling the Gaussian changes the value at 100 K by 10 to 12%.", "Cell 4: Its response to a field was very uneven, or off by over 10% by the program's estimate, so it was run again without the field."]}}, "minimum_thermal_conductivity": {"method": "Cahill and Pohl's formula, for comparison, with the speeds of sound from Voigt's averages of VASP's r²SCAN+rVV10 elastic constants. For those a learned potential proposed how the ions follow a strain.", "known_error": "For 17 films, the value at 300 K was a median 0.75 of the measured one, and 0.55 to 1.5 for eight in ten. It told them apart no better than one constant does.", "longitudinal_and_transverse_speeds_km_per_s": [8.12, 4.45], "at_300_k_w_per_m_k": 1.5, "at_high_temperature_w_per_m_k": 2.1}, "thermodynamics": {"method": "Our harmonic sums over the same r²SCAN+rVV10 modes of our DFT code, at constant volume.", "known_error": "They weren't checked against measurements. They leave out anharmonicity, expansion, the glass transition and the configurational entropy.", "heat_capacity_j_per_g_k": {"100 K": 0.29, "150 K": 0.476, "200 K": 0.665, "250 K": 0.845, "300 K": 1.0, "400 K": 1.25, "500 K": 1.42, "600 K": 1.54}, "vibrational_entropy_at_300_k_j_per_k_and_mole_of_atoms": 9.77, "zero_point_energy_mev_per_atom": 155.0}, "vibrations": {"method": "Our sums over the same harmonic r²SCAN+rVV10 modes and Allen–Feldman diffusivities of our DFT code, with the cells pooled. A participation ratio is 1 where all atoms share a mode's energy equally.", "known_error": "They weren't checked against measurements. In four cells of various glasses, VASP's wavenumbers agreed within about 5 cm⁻¹ (root mean square). So small a cell describes the lowest band poorly, and overstates a localised mode's participation ratio.", "columns": ["per cent of the modes", "their mean diffusivity in mm²/s", "per cent of the conductivity at 300 K", "their mean participation ratio at Γ", "per cent of the infrared intensity at Γ, by the Born charges of cells 1, 2 and 6"], "by_wavenumber_per_cm": {"0 to 200": [12.9, 0.616, 62.6, 0.25, 4.2], "200 to 400": [12.9, 0.252, 22.5, 0.21, 5.6], "400 to 600": [16.9, 0.096, 8.6, 0.18, 6.6], "600 to 800": [17.9, 0.06, 3.7, 0.2, 12.1], "800 to 1000": [20.2, 0.057, 2.4, 0.19, 6.8], "1000 to 1200": [6.2, 0.024, 0.2, 0.11, 3.3], "1200 to 1400": [0.5, 0.0, 0.0, 0.01, 0.7], "1400 to 1600": [0.2, 0.0, 0.0, 0.01, 0.0], "1600 to 1800": [0.2, 0.011, 0.0, 0.01, 5.4], "1800 to 2000": [0.3, 0.01, 0.0, 0.01, 5.6], "2000 to 2200": [1.3, 0.003, 0.0, 0.01, 15.2], "2200 to 2400": [1.7, 0.001, 0.0, 0.01, 1.0], "2400 to 2600": [3.1, 0.003, 0.0, 0.01, 18.8], "2600 to 2800": [5.5, 0.003, 0.0, 0.01, 14.6], "2800 to 3000": [0.2, 0.0, 0.0, 0.01, 0.1]}}, "dielectric_response": {"method": "Perturbation theory in r²SCAN+rVV10 by our DFT code, on a shifted 2×2×2 mesh, with the ions' part from the harmonic modes at Γ. One soft mode can dominate that part in a cell, so these are medians over cells 1, 2 and 6.", "known_error": "These weren't checked against measurements, and defect levels in a quenched cell's gap can inflate them. In 16 cells the electronic constant was a median 7% above that of a method in VASP, and the static one 11%.", "electronic_dielectric_constant": 11.6, "static_dielectric_constant": 16.2, "mean_born_charges_e": {"B": -0.08, "H": -0.42, "Si": 0.71}}, "run_times": ["r²SCAN+rVV10 relaxation, perturbation theory with a field and Allen–Feldman sums in our DFT code, 4 runs (134 to 137 atoms): 719 to 771 s each on 16 vCPUs (AMD EPYC).", "r²SCAN+rVV10 relaxation, perturbation theory and Allen–Feldman sums in our DFT code, 3 runs (134 to 137 atoms): 441 to 661 s each on 16 vCPUs (AMD EPYC)."]}